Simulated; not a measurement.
{"formula": "RbSn2Br5", "space_group": "I4/mcm", "property": "Seebeck coefficient against doping and temperature", "of": {"carriers": "holes"}, "method": {"name": "Boltzmann equation at a constant relaxation time, on r²SCAN's bands with spin–orbit coupling and without rVV10", "program": "The DFT code and BoltzTraP2 26.3.1", "known_error": "In our only tests with gaps over 1 eV in r²SCAN, on three oxides and TiCoSb, whose gaps reach 2.2 eV, it fell short of all 14 measured coefficients, typically by a third."}, "notes": ["BoltzTraP2 interpolated the bands from 145 k-points that symmetry leaves distinct, and misses further points near the edges by about 2 meV.", "Each mass is that of one parabolic band with as many holes and the same conductivity or Seebeck coefficient.", "The values without an axis are for grains of all orientations side by side.", "While one sign of carrier conducts, the coefficient depends on how the relaxation time changes with energy, and not on its length. The second set of values has scattering in proportion to the density of states, which in doped crystals missed measurements by more, nearly always falling short, and sometimes had the wrong sign.", "The highest power factor is sought among the dopings of 10¹⁷ to 10²¹ per cm³ that give the coefficient the carriers' own sign, and leave the Fermi level within 0.5 eV of the gap.", "Doping only moves the Fermi level in the static crystal's bands, which is crude at 10²¹ per cm³. Phonon drag and polarons are left out, and whether the crystal can be so doped or so heated isn't calculated.", "The remaining notes are on the crystal's structure and ground state.", "The gap of a halide in r²SCAN+rVV10 is typically 25 to 35% too narrow, by our tests."], "structure": {"cell": {"a": 8.355, "c": 14.604}, "sites": [["Rb", "4a", 0, 0, 0.25], ["Sn", "8h", 0.1777, 0.6777, 0], ["Br", "4c", 0, 0, 0], ["Br", "16l", 0.1605, 0.6605, 0.364]], "relaxed_in": "r²SCAN+rVV10", "starting_structure": "a calculated one from the Materials Project"}, "values": {"net_doping_per_cm3": [1e+18, 1e+19, 1e+20, 1e+21], "seebeck_coefficient_microvolt_per_K": {"300 K": [678, 479, 284, 108], "600 K": [750, 552, 354, 160], "900 K": [778, 580, 381, 181]}, "seebeck_coefficient_with_scattering_by_density_of_states_microvolt_per_K": {"300 K": [616, 418, 227, 81], "600 K": [723, 525, 329, 152], "900 K": [772, 574, 377, 186]}, "seebeck_coefficient_by_axis_microvolt_per_K": {"a": {"300 K": [681, 483, 289, 118], "600 K": [759, 561, 363, 170], "900 K": [786, 588, 389, 189]}, "c": {"300 K": [670, 472, 276, 87], "600 K": [730, 531, 333, 136], "900 K": [757, 559, 360, 160]}}, "conductivity_over_relaxation_time_1e18_per_ohm_m_s": {"300 K": [0.012, 0.12, 1.2, 9.6], "600 K": [0.0091, 0.091, 0.89, 7.9], "900 K": [0.0075, 0.074, 0.74, 6.8]}, "conductivity_over_relaxation_time_by_axis_1e18_per_ohm_m_s": {"a": {"300 K": [0.012, 0.12, 1.2, 9.6], "600 K": [0.0094, 0.094, 0.93, 8.5], "900 K": [0.0081, 0.081, 0.8, 7.5]}, "c": {"300 K": [0.013, 0.13, 1.2, 9.4], "600 K": [0.0084, 0.084, 0.82, 6.7], "900 K": [0.0062, 0.062, 0.61, 5.3]}}, "fermi_level_below_the_valence_band_top_eV": {"300 K": [-0.14, -0.08, -0.02, 0.06], "600 K": [-0.35, -0.23, -0.11, 0.03], "900 K": [-0.56, -0.38, -0.2, -0.01]}, "conductivity_mass_in_electron_masses": {"300 K": [2.3, 2.3, 2.3, 2.9], "600 K": [3.1, 3.1, 3.2, 3.5], "900 K": [3.8, 3.8, 3.8, 4.2]}, "seebeck_mass_in_electron_masses": {"300 K": [4.2, 4.2, 4.2, 3.9], "600 K": [3.7, 3.7, 3.6, 3.4], "900 K": [3.0, 3.0, 3.0, 2.7]}, "highest_power_factor_over_relaxation_time_1e10_W_per_m_K2_s": {"300 K": 13, "600 K": 21, "900 K": 22}, "doping_at_that_power_factor_per_cm3": {"300 K": 4e+20, "600 K": 8e+20, "900 K": 9e+20}, "seebeck_coefficient_at_that_power_factor_microvolt_per_K": {"300 K": 171, "600 K": 182, "900 K": 192}, "gap_of_these_bands_eV": 2.5}, "ground_state": {"method": "r²SCAN+rVV10", "program": "dft", "energy_above_hull_meV_per_atom": 0, "magnetic_order": "none"}, "notes_on_the_results": {"notes": ["The bands have a gap of 2.50 eV, against a gap of 2.56 eV without spin–orbit coupling.", "Within 0.3 eV of their top, the valence bands have maxima at a point near k = (0.28, 0.28, 1) (4 valleys). Here k is in the reciprocal axes of the conventional cell. Valleys with a barrier of under 15 meV between them count as one."]}, "run_times": {"this_property": ["r²SCAN single point, 2 runs (16 atoms): 10 s (16 k-points) and 15 s (75 k-points) on 4 vCPUs (AMD EPYC).", "r²SCAN single point with band energies (16 atoms, 16 k-points, bands at 38 k-points): 8 s on 16 vCPUs (AMD EPYC).", "r²SCAN single point with band energies, 4 runs (16 atoms, 16 k-points): from 12 s to 17 s (both of those: bands at 15 k-points) on 4 vCPUs (AMD EPYC), summing to 58 s.", "r²SCAN+SOC single point with band energies, 3 runs (16 atoms, 16 k-points): from 20 s (bands at 12 k-points) to 91 s (bands at 84 k-points) on 16 vCPUs (Intel Xeon), summing to 3.1 min.", "BoltzTraP2, band interpolation and Boltzmann transport (16 atoms, 12 bands, 145 irreducible k-points): 4 s on 4 vCPUs (AMD EPYC).", "BoltzTraP2, band interpolation and search for valleys (16 atoms, 12 bands, 145 irreducible k-points): 2 s on 4 vCPUs (AMD EPYC).", "Together these used 57 vCPU-minutes."]}}